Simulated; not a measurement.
{"formula": "BaGe(PO4)2", "space_group": "C2/m", "property": "point defect", "of": {"defect": "O vacancy", "site": ["O", "4i", 0.3174, 0, 0.8794]}, "method": {"name": "HSE06 supercell at one k-point, with the atoms held where r²SCAN left them after a search in PBEsol, and corrected for its size", "program": "VASP 6.6.1, with our DFT code for the band gap and the permittivities, and pydefect 0.10.1 for the correction", "known_error": "Seven anion vacancies' levels were 0.5 eV from measured ones on average."}, "notes": ["The remaining notes are on the crystal's structure and ground state.", "The gap in r²SCAN is typically 20 to 30% too narrow, by our tests."], "caution": "Some of these results are doubtful; see the notes after them.", "structure": {"cell": {"a": 7.978, "b": 5.091, "c": 7.735, "beta": 95.07}, "sites": [["Ba", "2a", 0, 0, 0], ["Ge", "2c", 0, 0, 0.5], ["P", "4i", 0.3694, 0, 0.696], ["O", "4i", 0.2291, 0, 0.5493], ["O", "4i", 0.3174, 0, 0.8794], ["O", "8j", 0.0189, 0.253, 0.3244]], "relaxed_in": "r²SCAN", "starting_structure": "a measured one from the Crystallography Open Database"}, "values": {"host_band_gap_eV": 6.54, "stable_charges": [2, 0], "further_charges_may_be_stable": true, "transition_levels": [{"charges": "+2/0", "above_valence_band_eV": 2.83, "below_conduction_band_eV": 3.71}]}, "ground_state": {"method": "r²SCAN", "program": "our DFT code", "energy_above_hull_meV_per_atom": 0, "magnetic_order": "none"}, "notes_on_the_results": {"notes": ["Charges from +2 to 0 were calculated, in a supercell of 96 atoms whose images lie 10.6 Å apart. There, at one mean-value k-point, away from Γ, VASP relaxed eight defect structures with PBEsol, and then, with r²SCAN, the best at each charge that the defect held. A relaxation stops, often at its first step in the second functional, once it is predicted to gain under 4 meV more in the first or 8 meV in the second, and that gain is counted. One that runs out of steps may have up to 50 meV left. The size correction (after Kumagai and Oba) uses a static permittivity of 7.1 to 10.5 by axis. Of three sites it is on the one that is lowest at a charge of +2, by 1.16 and 1.16 eV in PBEsol. Its other charges were started only there, and on another site its levels may differ.", "VASP then ran HSE06 on three of the defect's structures and on the perfect cell, with the atoms held. Those are the states that were stable in r²SCAN or might become so, and the hybrid hasn't tested any other charge. The valence-band top is the perfect cell's highest level, moved by r²SCAN's step from its k-point to the true top, and the gap of 6.5 eV is HSE06's by our DFT code.", "As the Fermi level rises through the gap, the defect's charge goes from +2 to 0. (+2/0) lies 2.83 eV above the valence-band top and 3.71 eV below the conduction-band bottom. It takes more than one electron at once (negative U), and there the charge +1 lies 0.52 eV higher. No negative state was found to be stable in the gap.", "Counting from the valence-band top, the study from r²SCAN's energies, in the same gap, has (+2/0) at 2.70 eV.", "At a charge of +2, its nearest P (at first 1.51 Å away) moves about 0.9 Å outwards. At a charge of 0, its nearest P (at first 1.51 Å away) moves about 0.15 Å inwards.", "No run was made at a negative charge, since the search stops where PBEsol shows no level of the defect's own for more electrons, so such a state isn't ruled out.", "HSE06 often makes so wide a gap too narrow, by a few tenths of an eV or, in the widest, by over 2 eV, so levels may lie further from one edge or both than is given, and one just inside the true gap may be missed."]}, "run_times": {"this_property": ["Our DFT code, r²SCAN single point (12 atoms, 64 k-points): 8 s on 4 vCPUs (AMD EPYC).", "Our DFT code, HSE06 single point with band energies (12 atoms, 36 k-points, bands at 2 k-points): 40 s on 16 vCPUs (AMD EPYC).", "Our DFT code, r²SCAN single point with band energies (12 atoms, 147 k-points, bands at 4 k-points): 11 s on 4 vCPUs (AMD EPYC).", "Our DFT code, r²SCAN DFPT Γ-point phonons, permittivity and Born charges with their ground state (12 atoms, 64 k-points, further k-points of its own for the field's response): 19 s on 16 vCPUs (AMD EPYC).", "pydefect, finite-size charge corrections, 10 runs: 2 to 4 s each on 4 vCPUs, summing to 23 s.", "Its runs, timed or not, include those on the perfect crystal, and the semilocal search for the defect's structures."]}}